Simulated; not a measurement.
{"formula": "NiAsO2", "space_group": "R-3m", "property": "band gap", "method": {"name": "HSE06, without phonons or spin–orbit coupling", "program": "dft", "known_error": "In our tests HSE06 left no gap in two magnets that are measured to have one of about 1 eV or more."}, "notes": ["The calculation keeps the crystal's symmetry, so it could miss a gap that needs orbitals or charges to order, or atoms to pair.", "The remaining notes are on the crystal's structure and ground state.", "r²SCAN+U can choose the wrong magnetic order, or give one to a crystal that really has none."], "caution": "The crystal's structure or ground state is in some doubt; see the notes after the results.", "structure": {"cell": {"a": 2.986, "c": 17.77}, "sites": [["Ni", "3a", 0, 0, 0], ["As", "3b", 0, 0, 0.5], ["O", "6c", 0, 0, 0.3942]], "relaxed_in": "r²SCAN+U (U = 2.4 eV on Ni)", "starting_structure": "a calculated one from the Alexandria database"}, "values": {"band_gap_eV": 0.0, "sizes_of_the_largest_moments_within_atomic_spheres_μB": {"Ni": 1.65}}, "ground_state": {"method": "r²SCAN+U", "program": "dft", "energy_above_hull_meV_per_atom": 308, "band_gap_eV": 0.0, "magnetic_order": "ferromagnetic"}, "notes_on_the_results": {"notes": ["Neither spin has a gap at the Fermi level in HSE06.", "The remaining notes are on the crystal's structure and ground state.", "The crystal comes out as a metal with its U, which suits insulators: a U favours moments, and an order of charges or orbitals that would open a gap can be missed."]}, "run_times": {"this_property": ["HSE06 single point with band energies, 2 runs (4 atoms, 432 k-points, bands at 8 k-points, spin-polarised): 25 to 26 s each on 16 vCPUs (AMD EPYC).", "PBEsol+U single point, 2 runs (4 atoms, 50 k-points, spin-polarised): 5 s each on 4 vCPUs (AMD EPYC).", "PBEsol+U search for the lowest filling of the orbitals (4 atoms, 50 k-points, spin-polarised, light settings): 3 s on 4 vCPUs (AMD EPYC).", "Together these used 14 vCPU-minutes."]}}